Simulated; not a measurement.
{"formula": "AlGeP", "space_group": "P3m1", "property": "vacancy", "of": {"defect": "P vacancy", "site": ["P", "1c", "2/3", "1/3", 0.4067], "charge": 0}, "method": {"name": "r²SCAN supercell, relaxed in a fixed cell", "program": "dft", "known_error": "In 25 pure metals the vacancy's energy was 0.3 eV from the measured one on average and up to 1.1 eV off, and five vacancies other than O's in compounds with a gap were 0.2 to 1.1 eV too low; no alloy or metallic compound was checked, and of magnetic compounds only two oxides, whose O vacancies were 0.3 and 0.9 eV too high."}, "notes": ["It is in a supercell of 60 atoms that repeats every 10.4 Å.", "In the compound the chemical potential of P is at most its element's, and wherever it is lower, the vacancy costs less by as much.", "Only the neutral defect was calculated, though in a crystal with a gap a charged one may cost less.", "An element's sites are numbered in the order in which the structure lists them."], "values": {"formation_energy_with_its_atom_put_in_its_element_eV": 4.07, "the_same_with_no_atom_moved_eV": 4.39, "element_as": "black P (space group Cmce; measured enthalpies usually start from red P or else from white P, which lies higher)", "change_of_net_moment_muB": 1.0}, "structure": {"cell": {"a": 3.92, "c": 9.641}, "sites": [["Al", "1a", 0, 0, 0], ["Al", "1b", "1/3", "2/3", 0.3268], ["Ge", "1a", 0, 0, 0.7411], ["Ge", "1c", "2/3", "1/3", 0.6521], ["P", "1b", "1/3", "2/3", 0.0816], ["P", "1c", "2/3", "1/3", 0.4067]], "relaxed_in": "r²SCAN", "starting_structure": "a calculated one from the Alexandria database"}, "ground_state": {"method": "r²SCAN", "program": "dft", "energy_above_hull_meV_per_atom": 63, "magnetic_order": "none"}, "notes_on_the_results": {"notes": ["Of the sites that DFT relaxed, the cheapest is P2.", "Relaxing moves the nearest atoms: 1 Ge by 0.53 Å inwards; 3 Al by 0.07 to 0.22 Å inwards. The only distance that shortens by 0.4 Å or more, to under 3.6 Å, is Al–Ge, from 3.87 to 3.02 Å.", "The crystal's gap in r²SCAN is 1.00 eV, and the vacancy leaves 2.0 empty states in it, about 0.8 eV above the valence band. Its filled levels lie up to about 0.2 eV above the valence band, so any electrons that it frees lie there or lower.", "A learned potential (PET-OMat) gave DFT its first guesses, and found no other low minimum by pushing the atoms around this vacancy. DFT also started from the undistorted crystal, and that gave the form that counts. Also relaxed: P2 from its first guess, 0.03 eV higher (its largest move is Ge's 0.50 Å, its shortest new contact is Al–Ge at 3.29 Å and its highest filled level lies about 0.5 eV above the valence band); P1, 0.51 eV higher (its largest move is Al's 0.44 Å and its shortest new contact is Al–Al at 3.12 Å).", "The remaining notes are on the crystal's structure and ground state.", "At its size, the gap in r²SCAN is typically 20 to 40% too narrow, by our tests, and can be under half the real one."]}, "run_times": {"this_property": ["The learned potential PET-OMat, relaxations of a supercell with a vacancy (59 atoms, 2 defect positions): 53 s on 16 vCPUs (AMD EPYC).", "r²SCAN relaxation in a fixed cell, 9 runs (8 k-points): from 25 s (60 atoms, 5 steps) to 1.7 min (59 atoms, spin-polarised, 7 steps) on 16 vCPUs (AMD EPYC), summing to 7.4 min.", "r²SCAN single point, 13 runs (59 atoms, spin-polarised): from 20 s (8 k-points) to 86 s (18 k-points) on 16 vCPUs (AMD EPYC), summing to 8.5 min.", "r²SCAN single point, 2 runs (6 atoms): 9 s (80 k-points) and 13 s (180 k-points) on 4 vCPUs (AMD EPYC).", "Together these used 4.5 vCPU-hours.", "Its runs, timed or not, include those on the perfect crystal, but not any shared ones behind its element's energy."]}}